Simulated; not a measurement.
{"formula": "Rb4NaCu3F12", "space_group": "I4/mmm", "property": "orbital make-up of the electronic states", "method": {"name": "r²SCAN, with Löwdin's projections of the states", "program": "our DFT code", "known_error": "In our tests on 61 crystals, our DFT code and VASP agreed within 0.05 eV on a centre and 1 point on a share nine times in ten, but another choice of orbitals often changes a share by 10 to 60% of itself, and typically moves a centre by 0.1 eV, or by 0.3 for an early metal's d and 0.7 for a metal's p."}, "notes": ["Our DFT code projects the states on free atoms' orbitals, made orthogonal by Löwdin's method, and our own script averages over energy, so counts and shares are approximate.", "A shell's centre is the mean energy of the middle 80% of its filled states, over all its element's atoms, and its marks are the means around their 10% and 90% points. Its count includes its share of the bonds, so a formally empty shell has one too.", "What a shell has below the lowest energy that is counted, as in the 2s bands of N, O and F, is left out, so its count can be short.", "Energies are from the valence-band top, and states are counted down to −12 eV, or −17 for Rb 4p. A shell may have gaps between its marks, so its centre is a mean and needn't be a level. Weight in a distant band can pull a mark far out, and the centre too.", "The shares of the highest filled and the lowest empty state are means over any states that are degenerate with them. Those within 0.3 eV can differ, since a flatter band nearby can outweigh that state.", "The rest of the states lies in shells that aren't named, such as most elements' outer s, or in no orbital, as between the atoms. Most metals' empty p shells aren't projected on, so their neighbours' counts and shares take in part of that weight.", "These states are calculated without spin–orbit coupling, which would split Rb 4p.", "The remaining notes are on the crystal's structure and ground state.", "r²SCAN can choose the wrong magnetic order, or give one to a crystal that really has none."], "caution": "The crystal's structure or ground state is in some doubt; see the notes after the results.", "structure": {"cell": {"a": 8.325, "c": 8.143}, "sites": [["Rb", "8f", 0.25, 0.25, 0.25], ["Na", "2a", 0, 0, 0], ["Cu", "2b", 0, 0, 0.5], ["Cu", "4c", 0, 0.5, 0], ["F", "4d", 0, 0.5, 0.25], ["F", "4e", 0, 0, 0.2695], ["F", "8i", 0.2766, 0, 0], ["F", "8j", 0.2629, 0.5, 0]], "relaxed_in": "r²SCAN", "starting_structure": "a calculated one from the Alexandria database"}, "values": {"filled_shells": {"Rb 4p": {"electrons_per_atom": 6.0, "centre_eV": -8.43, "lower_mark_eV": -8.6, "upper_mark_eV": -7.8}, "Cu 3d": {"electrons_per_atom": 9.0, "centre_eV": -2.79, "lower_mark_eV": -5.3, "upper_mark_eV": -1.0}, "F 2p": {"electrons_per_atom": 5.7, "centre_eV": -3.29, "lower_mark_eV": -5.2, "upper_mark_eV": -1.9}}, "shares_within_0.3_eV_of_the_valence_band_top_percent": {"Cu 3d": 74, "F 2p": 23, "the rest": 3}, "shares_within_0.3_eV_of_the_conduction_band_bottom_percent": {"Cu 3d": 64, "F 2p": 34, "the rest": 2}, "shares_of_the_highest_filled_state_percent": {"Cu 3d": 71, "F 2p": 27, "the rest": 3}, "shares_of_the_lowest_empty_state_percent": {"Cu 3d": 64, "F 2p": 33, "the rest": 2}}, "ground_state": {"method": "r²SCAN", "program": "our DFT code", "energy_above_hull_meV_per_atom": 0, "magnetic_order": "antiferromagnetic", "kind_of_order_is_decided_in_this_method": false}, "notes_on_the_results": {"notes": ["The highest energy at which Rb 4p holds most of the states is −8.13 eV, and the next band begins 1.75 eV above that.", "The remaining notes are on the crystal's structure and ground state.", "The crystal's relaxation began in space group Im-3m with 20 atoms in the primitive cell, and didn't keep that symmetry.", "The magnetic order is undecided, since the states that were compared may fill their orbitals differently.", "Against the structure on which the magnetic orders were first compared, the lowest one's relaxation strains the crystal by up to 1.3% and shifts atoms by up to 0.11 Å.", "Without a U, the gap in r²SCAN of a compound with moments on an open d shell can be several times too narrow."]}, "run_times": {"this_property": ["Our DFT code, r²SCAN single point with density of states (40 atoms, 4×4×4 k-mesh, 7×7×7 k-mesh for the density of states, spin-polarised): 3.0 min on 16 vCPUs (Intel Xeon)."]}}